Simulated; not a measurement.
{"formula": "La", "space_group": "P6_3/mmc", "property": "relaxed structure and ground state", "method": {"name": "r²SCAN+rVV10", "program": "dft", "in_general": "The crystal is relaxed with density functional theory in a plane-wave PAW code, using r²SCAN+rVV10, with spin. That is r²SCAN, a meta-GGA functional, with the nonlocal rVV10 term for dispersion forces. DFT starts from a learned potential's guess (PET-MAD or PET-OMat) where that lies near the starting structure, and from the starting structure too where the guess goes far. A few collinear magnetic orders are tried wherever a moment survives, and the relaxation keeps the starting symmetry unless such an order lowers it. All this is at 0 K, for perfectly ordered crystals, without zero-point energy, spin–orbit coupling or a Hubbard U."}, "notes": ["Formation energy: 0.000 eV per atom, from double hcp La (space group P6_3/mmc)."], "values": {"volume_Å3_per_atom": 36.01, "density_g_per_cm3": 6.41, "formation_energy_eV_per_atom": 0.0, "cohesive_energy_eV_per_atom": 4.23, "band_gap_eV": 0.0, "magnetic_order": "none"}, "structure": {"cell": {"a": 3.739, "c": 11.895}, "sites": [["La", "2a", 0, 0, 0], ["La", "2c", "1/3", "2/3", 0.25]], "relaxed_in": "r²SCAN+rVV10", "starting_structure": "a measured one from the Crystallography Open Database", "before_relaxation": {"space_group": "P6_3/mmc", "cell": {"a": 3.77, "c": 12.159}, "sites": [["La", "2a", 0, 0, 0], ["La", "2c", "1/3", "2/3", 0.25]]}}, "measured": ["Measured at an unlisted temperature: a = 3.770 Å and c = 12.159 Å (Wyckoff, Crystal Structures, volume 1, 1963; COD 9008525). The relaxed volume is 3.8% smaller."], "notes_on_the_results": {"notes": ["Relaxed La: space group P6_3/mmc, 4 atoms in the primitive cell, 36.01 Å³ per atom, 6.41 g/cm³", "Neighbours: La1 has 12 La (6 at 3.67 and 6 at 3.74 Å) [cuboctahedron]. La2 has 12 La (6 at 3.67 and 6 at 3.74 Å) [anticuboctahedron].", "Magnetism: no moments. No lower state came from starting with parallel or opposed spins.", "Band gap (r²SCAN+rVV10): none, so it is a metal. The density of states at the Fermi level, averaged over about 0.1 eV, is 1.53 per eV per atom."]}, "run_times": {"this_calculation": ["r²SCAN+rVV10 single point, 4 runs (4 atoms): from 3 s (300 k-points, light settings) to 15 s (300 k-points, spin-polarised, light settings) on 4 vCPUs (AMD EPYC), summing to 44 s.", "r²SCAN+rVV10 single point, 2 runs (8 atoms, 150 k-points, spin-polarised, light settings): 19 to 25 s each on 16 vCPUs (Intel Xeon).", "r²SCAN+rVV10 relaxation (4 atoms, 400 k-points, 7 steps): 33 s on 4 vCPUs (AMD EPYC).", "r²SCAN+rVV10 relaxation (4 atoms, 1,800 k-points, 4 steps): 11 s on 16 vCPUs (AMD EPYC).", "r²SCAN+rVV10 single point with band energies (4 atoms, 484 k-points, bands at 144 k-points): 10 s on 4 vCPUs (AMD EPYC).", "Together these used 20 vCPU-minutes."]}}